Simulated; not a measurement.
{"formula": "SrTaSbO6", "space_group": "P-31c", "property": "Seebeck coefficient against doping and temperature", "of": {"carriers": "electrons"}, "method": {"name": "Boltzmann equation at a constant relaxation time, on r²SCAN's bands with spin–orbit coupling", "program": "The DFT code and BoltzTraP2 26.3.1", "known_error": "In our only tests with gaps over 1 eV in r²SCAN, on three oxides and TiCoSb, whose gaps reach 2.2 eV, it fell short of all 14 measured coefficients, typically by a third. Our checks add no k-points between the lines that a note describes, so a value can occasionally be off by several times what they show, above all where many bands cross near an edge, as in a supercell."}, "notes": ["Each mass is that of one parabolic band with as many electrons and the same conductivity or Seebeck coefficient.", "While one sign of carrier conducts, the coefficient depends on how the relaxation time changes with energy, and not on its length. The second set of values has scattering in proportion to the density of states, which in doped crystals missed measurements by more, nearly always falling short, and sometimes had the wrong sign.", "The highest power factor is sought among the dopings of 10¹⁷ to 10²¹ per cm³ that give the coefficient the carriers' own sign, and leave the Fermi level within 0.5 eV of the gap.", "Doping only moves the Fermi level in the static crystal's bands, which is crude at 10²¹ per cm³. Phonon drag and polarons are left out, and whether the crystal can be so doped or so heated isn't calculated.", "The remaining notes are on the crystal's structure and ground state.", "In a wide-gap oxide of Ti, V, Nb, Ta, Mo or W, the gap in r²SCAN is typically 0 to 15% below the measured edge of absorption, by our tests."], "caution": "Some of these results are doubtful; see the notes after them.", "structure": {"cell": {"a": 5.327, "c": 10.643}, "sites": [["Sr", "2b", 0, 0, 0], ["Ta", "2c", "1/3", "2/3", 0.25], ["Sb", "2d", "2/3", "1/3", 0.25], ["O", "12i", -0.0009, 0.3812, 0.1468]], "relaxed_in": "r²SCAN", "starting_structure": "a calculated one from the Alexandria database"}, "values": {"net_doping_per_cm3": [1e+18, 1e+19, 1e+20, 1e+21], "seebeck_coefficient_microvolt_per_K": {"300 K": [-578, -380, -182, -30], "600 K": [-637, -439, -240, -60], "900 K": [-671, -473, -274, -85]}, "seebeck_coefficient_with_scattering_by_density_of_states_microvolt_per_K": {"300 K": [-572, -374, -177, -21], "600 K": [-628, -429, -231, -44], "900 K": [-657, -459, -260, -64]}, "seebeck_coefficient_by_axis_microvolt_per_K": {"a": {"300 K": [-578, -380, -183, -30], "600 K": [-637, -439, -240, -60], "900 K": [-671, -473, -274, -85]}, "c": {"300 K": [-490, -291, -94, -15], "600 K": [-553, -355, -158, -30], "900 K": [-596, -398, -201, -52]}}, "conductivity_over_relaxation_time_1e18_per_ohm_m_s": {"300 K": [0.032, 0.32, 3.2, 27], "600 K": [0.031, 0.31, 3.0, 26], "900 K": [0.029, 0.29, 2.9, 25]}, "conductivity_over_relaxation_time_by_axis_1e18_per_ohm_m_s": {"a": {"300 K": [0.049, 0.49, 4.8, 41], "600 K": [0.046, 0.46, 4.6, 39], "900 K": [0.043, 0.43, 4.3, 37]}, "c": {"300 K": [0.00021, 0.002, 0.014, 0.024], "600 K": [0.0001, 0.00098, 0.008, 0.025], "900 K": [6.5e-05, 0.00064, 0.0056, 0.024]}}, "fermi_level_above_the_conduction_band_bottom_eV": {"300 K": [-0.12, -0.06, 0.01, 0.21], "600 K": [-0.28, -0.16, -0.03, 0.21], "900 K": [-0.45, -0.27, -0.08, 0.2]}, "conductivity_mass_in_electron_masses": {"300 K": [0.87, 0.87, 0.88, 1.0], "600 K": [0.91, 0.91, 0.92, 1.1], "900 K": [0.97, 0.97, 0.99, 1.1]}, "seebeck_mass_in_electron_masses": {"300 K": [1.9, 1.9, 1.8, 1.0], "600 K": [1.5, 1.5, 1.5, 1.0], "900 K": [1.3, 1.3, 1.3, 0.99]}, "highest_power_factor_over_relaxation_time_1e10_W_per_m_K2_s": {"300 K": 11, "600 K": 20, "900 K": 27}, "doping_at_that_power_factor_per_cm3": {"300 K": 1e+20, "600 K": 2e+20, "900 K": 3e+20}, "seebeck_coefficient_at_that_power_factor_microvolt_per_K": {"300 K": -170, "600 K": -172, "900 K": -176}, "gap_of_these_bands_eV": 3.77}, "ground_state": {"method": "r²SCAN", "program": "dft", "energy_above_hull_meV_per_atom": 54, "magnetic_order": "none"}, "notes_on_the_results": {"notes": ["The bands have a gap of 3.77 eV, against a gap of 3.77 eV without spin–orbit coupling.", "Within 0.3 eV of their bottom, the conduction bands have minima at Γ (one valley, shared by 2 bands).", "The sums count the calculated bands' states within 1.2 eV of the band edges, with BoltzTraP2's limit on the Fermi function's argument (fd._FD_XMAX) set to 60. For the second set, our script finds the mean squared velocity at each energy in bins of 0.005 meV, on up to eight randomly shifted k-meshes.", "BoltzTraP2 interpolated the bands from 109 k-points that symmetry leaves distinct, and misses further points near the edges by about 4 meV. The crystal's lattice planes lie up to 10.6 Å apart, so each k-point near a band edge was put on a line of 16 across the zone, at right angles to those planes. As a check, the sums were repeated with lines of half as many, and with a Fourier series that is smoother from one line to the next, each time with other random shifts. That changes the given tables of Seebeck coefficients and conductivities by 4% or less, with a coefficient's size taken as at least 86 μV/K and at most 500.", "The values without an axis are for grains of all orientations side by side. It can conduct under 5% as well along c as it does at best, so the coefficient there is of little use."]}, "run_times": {"this_property": ["r²SCAN+SOC single point with band energies, 2 runs (18 atoms, 48 k-points): 14 s (bands at 28 k-points) and 29 s (bands at 47 k-points) on 16 vCPUs.", "r²SCAN+SOC single point with band energies (18 atoms, 48 k-points, bands at 80 k-points): 28 s on 16 vCPUs (Intel Xeon).", "BoltzTraP2, band interpolation and Boltzmann transport, 3 runs (18 atoms, 18 bands): from 15 s (57 irreducible k-points) to 18 s (109 irreducible k-points) on 4 vCPUs (AMD EPYC), summing to 48 s.", "BoltzTraP2, band interpolation and search for valleys (18 atoms, 18 bands, 35 irreducible k-points): 2 s on 4 vCPUs (AMD EPYC).", "Together these used 22 vCPU-minutes."]}}